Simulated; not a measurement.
{"formula": "SrAlGeF", "space_group": "P4/nmm", "property": "orbital make-up of the electronic states", "method": {"name": "r²SCAN, with Löwdin's projections of the states", "program": "our DFT code", "known_error": "In our tests on 61 crystals, our DFT code and VASP agreed within 0.05 eV on a centre and 1 point on a share nine times in ten, but another choice of orbitals often changes a share by 10 to 60% of itself, and typically moves a centre by 0.1 eV, or by 0.3 for an early metal's d and 0.7 for a metal's p."}, "notes": ["Our DFT code projects the states on free atoms' orbitals, made orthogonal by Löwdin's method, and our own script averages over energy, so counts and shares are approximate.", "A shell's centre is the mean energy of the middle 80% of its filled states, over all its element's atoms, and its marks are the means around their 10% and 90% points. Its count includes its share of the bonds, so a formally empty shell has one too.", "What a shell has below the lowest energy that is counted, as in the 2s bands of N, O and F, is left out, so its count can be short.", "Energies are from the Fermi level, and states are counted down to −12 eV, or −17 for Ge 4s. A shell may have gaps between its marks, so its centre is a mean and needn't be a level. Weight in a distant band can pull a mark far out, and the centre too.", "Densities of states are of both spins, and are converged to about 5%, except beside narrow peaks and in dips. Those at the Fermi level are averaged over about 0.1 eV, so beside a steep edge they take in its tail.", "The rest of the states lies in shells that aren't named, such as most elements' outer s, or in no orbital, as between the atoms. Most metals' empty p shells aren't projected on, so their neighbours' counts and shares take in part of that weight.", "The empty d shell of Sr is projected on for the shares, and not for the counts.", "The d shell of Sr is wide enough to take in part of the neighbours' states, so its weight at the Fermi level can be too high."], "caution": "The crystal's structure or ground state is in some doubt; see the notes after the results.", "structure": {"origin_choice": 2, "cell": {"a": 4.107, "c": 9.396}, "sites": [["Sr", "2c", 0.25, 0.25, 0.3519], ["Al", "2a", 0.75, 0.25, 0], ["Ge", "2c", 0.25, 0.25, 0.8327], ["F", "2b", 0.75, 0.25, 0.5]], "relaxed_in": "r²SCAN", "starting_structure": "a calculated one, made by putting other elements into a structure from the Materials Project or the Crystallography Open Database and relaxing it with the learned potential PET-OMat"}, "values": {"filled_shells": {"Al 3p": {"electrons_per_atom": 1.9, "centre_eV": -4.95, "lower_mark_eV": -9.8, "upper_mark_eV": -1.6}, "Ge 4s": {"electrons_per_atom": 1.4, "centre_eV": -8.08, "lower_mark_eV": -10.6, "upper_mark_eV": -3.5}, "Ge 4p": {"electrons_per_atom": 3.5, "centre_eV": -2.52, "lower_mark_eV": -5.5, "upper_mark_eV": -0.8}, "F 2p": {"electrons_per_atom": 5.8, "centre_eV": -6.64, "lower_mark_eV": -7.1, "upper_mark_eV": -6.1}}, "states_at_the_fermi_level_per_eV_per_atom": 0.061, "mean_states_per_eV_per_atom_in_ranges_from_the_fermi_level": {"−1.5 to 0 eV": 0.23, "−0.3 to 0 eV": 0.11, "0 to 0.3 eV": 0.025, "0 to 1.5 eV": 0.1}, "shares_at_the_fermi_level_percent": {"Ge 4p": 75, "Sr 4d": 8, "Al 3p": 4, "the rest": 12}, "states_at_the_fermi_level_per_eV_per_atom_of_its_element": {"Sr 4d": 0.02, "Al 3p": 0.009, "Ge 4s": 0.001, "Ge 4p": 0.18, "F 2p": 0.001}}, "ground_state": {"method": "r²SCAN", "program": "our DFT code", "energy_above_hull_meV_per_atom": 0, "magnetic_order": "none"}, "notes_on_the_results": {"notes": ["Within 1.5 eV of the Fermi level the density of states, per eV and atom and averaged over about 0.1 eV, is highest (0.47) at −0.95 eV. It stays above half of that from −2.83 to −0.78 eV, which reaches beyond those 1.5 eV. Within 1.5 eV of the Fermi level it is lowest (0.025) at +0.15 eV.", "The remaining notes are on the crystal's structure and ground state.", "The ground state's bands, in r²SCAN, touch or overlap only slightly, and that functional can close a real gap."]}, "run_times": {"this_property": ["Our DFT code, r²SCAN single point with density of states, 2 runs (8 atoms, 324 k-points, 1,792-point k-mesh for the density of states): 9 to 10 s each on 16 vCPUs (AMD EPYC).", "Of these, the runs added for the analysis of the shells (methods run: r²SCAN) used 2.4 vCPU-minutes.", "Of these, the runs added for the analysis of the Fermi level (methods run: r²SCAN) used 2.7 vCPU-minutes.", "A calculation may also rest on runs that weren't added for it."]}}